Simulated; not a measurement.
{"formula": "CaNi2TeO6", "space_group": "R3", "property": "phonon spectrum", "method": {"name": "harmonic phonons by finite displacements in r²SCAN+U", "program": "The DFT code for the forces and phonopy 4.13 for the interpolation, with our own scripts for the force constants and sums", "known_error": "In our tests of r²SCAN on magnetic insulators, mostly with a U, the highest optical frequency at Γ, without any longitudinal shift, was typically 1% from the measured one and at worst 35% (17 crystals), and the entropy, which lacks the spins' part, up to 22% too low (4)."}, "notes": ["The force constants are from frozen waves at 4 distinct wavevectors, on a superlattice that is at least 10 Å across.", "The LO–TO splitting is from Born charges and ε∞ found by perturbation theory with PBEsol+U, on the crystal as relaxed in PBEsol+U, with a U of 6.2 eV on Ni, so the longitudinal modes and the highest frequency are less sure than the rest.", "The optical frequencies at Γ are without the shift of the longitudinal modes.", "The sums over the modes are given whether or not the crystal survives to each temperature, and leave out anharmonicity, thermal expansion and the spins' part.", "The forces are those of its calculated ferrimagnetic order at 0 K.", "An instability between the calculated wavevectors could be missed, as could a weak one to a uniform strain.", "The Debye temperature is that of a Debye spectrum with the same mean frequency, and can lie far from the usual one, which rests on the sound waves.", "The dispersion's lines are in the reciprocal axes of the conventional cell, and run from Γ up to the wave that doubles the primitive cell. A point with * is interpolated, which is least sure for the lowest branches, and can make a real mode imaginary. At ζ = 0 the longitudinal modes have their shift for that direction.", "Wavevectors q are in the reciprocal axes of the conventional cell.", "The values leave out spin–orbit coupling.", "The remaining notes are on the crystal's structure and ground state.", "In our tests on oxides of divalent Mn or Ni, the gap in r²SCAN with a U was mostly too narrow, by up to 1.8 eV.", "r²SCAN+U can choose the wrong magnetic order, or give one to a crystal that really has none."], "values": {"has_imaginary_modes": false, "highest_frequency_cm-1": 711, "optical_frequencies_at_gamma_cm-1": [168, 200, 200, 224, 235, 235, 246, 254, 254, 288, 288, 345, 345, 351, 375, 407, 419, 419, 502, 502, 535, 591, 591, 641, 643, 643, 698], "highest_longitudinal_frequency_at_gamma_cm-1": 709, "frequencies_at_zone_boundary_cm-1": {"q = (1/2, 0, 1/2)": [96, 116, 133, 142, 170, 180, 206, 218, 236, 246, 254, 257, 288, 306, 330, 342, 361, 382, 397, 441, 450, 504, 511, 580, 589, 619, 628, 654, 678, 704], "q = (0, 0, 3/2)": [102, 102, 139, 145, 145, 183, 210, 242, 242, 257, 264, 264, 301, 301, 332, 339, 339, 380, 418, 418, 457, 504, 504, 589, 589, 596, 642, 642, 686, 711], "q = (0, 1/2, 1)": [102, 114, 142, 155, 160, 174, 194, 213, 222, 231, 253, 259, 299, 319, 332, 346, 356, 362, 418, 442, 456, 510, 521, 568, 612, 620, 626, 643, 669, 700]}, "dispersion_cm-1": {"(ζ, 0, 0)": {"ζ = 0": [0, 0, 0, 168, 200, 201, 224, 235, 238, 246, 254, 259, 288, 299, 345, 350, 351, 375, 407, 419, 454, 502, 535, 564, 591, 602, 641, 643, 696, 698], "ζ = 3/4*": [92, 103, 136, 153, 166, 178, 199, 220, 236, 246, 256, 268, 298, 310, 332, 343, 352, 372, 417, 433, 448, 505, 520, 570, 598, 608, 634, 650, 681, 704], "ζ = 3/2": [102, 114, 142, 155, 160, 174, 194, 213, 222, 231, 253, 259, 299, 319, 332, 346, 356, 362, 418, 442, 456, 510, 521, 568, 612, 620, 626, 643, 669, 700]}, "(ζ, ζ, 0)": {"ζ = 0": [0, 0, 0, 168, 200, 201, 224, 235, 238, 246, 254, 259, 288, 299, 345, 350, 351, 375, 407, 419, 454, 502, 535, 564, 591, 602, 641, 643, 696, 698], "ζ = 1/3*": [114, 123, 132, 148, 155, 170, 190, 219, 228, 238, 251, 265, 297, 308, 330, 349, 354, 378, 405, 447, 449, 505, 513, 572, 600, 626, 629, 649, 669, 702], "ζ = 1/2": [102, 114, 142, 155, 160, 174, 194, 213, 222, 231, 253, 259, 299, 319, 332, 346, 356, 362, 418, 442, 456, 510, 521, 568, 612, 620, 626, 643, 669, 700]}, "(0, 0, ζ)": {"ζ = 0": [0, 0, 0, 168, 200, 200, 226, 235, 235, 254, 254, 288, 288, 295, 345, 345, 351, 377, 419, 419, 440, 502, 502, 591, 591, 596, 643, 643, 682, 709], "ζ = 3/4*": [64, 64, 106, 168, 170, 179, 214, 239, 241, 255, 261, 279, 287, 304, 332, 346, 353, 376, 415, 422, 449, 502, 503, 587, 594, 596, 640, 644, 684, 710], "ζ = 3/2": [102, 102, 139, 145, 145, 183, 210, 242, 242, 257, 264, 264, 301, 301, 332, 339, 339, 380, 418, 418, 457, 504, 504, 589, 589, 596, 642, 642, 686, 711]}}, "density_of_states": {"bin_width_cm-1": 40, "percent_of_modes": [0, 1, 5, 8, 8, 9, 9, 7, 10, 4, 5, 5, 6, 1, 6, 8, 6, 4]}, "mean_frequency_cm-1": 367, "mean_frequency_by_element_cm-1": {"Ca": 242, "Ni": 215, "Te": 257, "O": 457}, "debye_temperature_of_the_mean_frequency_K": 704, "widest_gap_cm-1": 44, "branch_groups": [{"branches": 14, "range_cm-1": [0, 321], "kinetic_energy_percent": {"Ni": 39, "O": 27, "Ca": 18, "Te": 16}}, {"branches": 4, "range_cm-1": [330, 383], "kinetic_energy_percent": {"O": 81}}, {"branches": 3, "range_cm-1": [392, 457], "kinetic_energy_percent": {"O": 88}}, {"branches": 2, "range_cm-1": [501, 535], "kinetic_energy_percent": {"O": 90}}, {"branches": 7, "range_cm-1": [563, 711], "kinetic_energy_percent": {"O": 94}}], "zero_point_energy_meV_per_atom": 68.3, "vibrational_free_energy_meV_per_atom": {"50 K": 68, "100 K": 67, "200 K": 59, "298 K": 45, "600 K": -37, "1000 K": -200}, "vibrational_entropy_J_per_K_mol_atoms": {"50 K": 0.7, "100 K": 3.7, "200 K": 11.1, "298 K": 17.9, "600 K": 32.8, "1000 K": 44.9}, "isochoric_heat_capacity_J_per_K_mol_atoms": {"50 K": 2.0, "100 K": 7.0, "200 K": 14.8, "298 K": 18.9, "600 K": 23.1, "1000 K": 24.2}, "isochoric_specific_heat_at_298_K_J_per_g_K": 0.496, "mean_on_site_force_constant_N_per_m": {"Ca": 161, "Ni": 186, "Te": 708, "O": 222}, "rms_displacement_along_one_axis_at_298_K_Å": {"Ca": 0.076, "Ni": 0.069, "Te": 0.054, "O": 0.076}, "rms_displacement_along_one_axis_at_0_K_Å": {"Ca": 0.045, "Ni": 0.04, "Te": 0.028, "O": 0.054}, "rms_displacement_by_axis_at_298_K_Å": {"Ca": {"c": 0.078, "perpendicular to c": 0.074}, "Ni": {"c": 0.071, "perpendicular to c": 0.068}, "Te": {"c": 0.055, "perpendicular to c": 0.054}, "O": {"c": 0.078, "perpendicular to c": 0.075}}}, "structure": {"cell": {"a": 5.256, "c": 14.368}, "sites": [["Ca", "3a", 0, 0, 0], ["Ni", "3a", 0, 0, 0.2049], ["Ni", "3a", 0, 0, 0.7139], ["Te", "3a", 0, 0, 0.5161], ["O", "9b", 0.0182, 0.3406, 0.1165], ["O", "9b", 0.0722, 0.7042, 0.2709]], "relaxed_in": "r²SCAN+U (U = 2.4 eV on Ni)", "starting_structure": "a calculated one from the Alexandria database"}, "ground_state": {"method": "r²SCAN+U", "program": "dft", "energy_above_hull_meV_per_atom": 18, "magnetic_order": "ferrimagnetic"}, "notes_on_the_results": {"notes": ["The zone's boundary is listed only where a wave doubles the cell. The softest mode there has 35% of its kinetic energy on Te, 31% on O and 26% on Ni. O moves furthest.", "The remaining notes are on the crystal's structure and ground state.", "Its opposed Ni moments are equal, as in an antiferromagnet, and it counts as ferrimagnetic only because no symmetry relates their sites."]}, "run_times": {"this_property": ["r²SCAN+U single point, 21 runs (10 atoms, 128 k-points, spin-polarised): 21 to 44 s each on 4 vCPUs (AMD EPYC), summing to 14 min.", "r²SCAN+U single point, 72 runs (20 atoms, 64 k-points, spin-polarised): 18 to 33 s each on 16 vCPUs (AMD EPYC), summing to 28 min.", "PBEsol+U single point, 2 runs (10 atoms, spin-polarised): 11 s (98 k-points) and 20 s (7×7×7 k-mesh) on 4 vCPUs (AMD EPYC).", "PBEsol+U relaxation (10 atoms, 98 k-points, spin-polarised, 6 steps): 20 s on 4 vCPUs (AMD EPYC).", "PBEsol+U single point with band energies (10 atoms, 7×7×7 k-mesh, bands at 92 k-points, spin-polarised): 13 s on 16 vCPUs (AMD EPYC).", "PBEsol+U single point with band energies (10 atoms, 7×7×7 k-mesh, bands at 18 k-points, spin-polarised): 24 s on 4 vCPUs (AMD EPYC).", "PBEsol+U DFPT permittivity and Born charges with their ground state (10 atoms, 5×5×5 k-mesh, further k-points of its own for the field's response, spin-polarised): 21 s on 16 vCPUs (AMD EPYC).", "phonopy, phonon spectrum and thermal properties from given force constants (10 atoms): 6 s on 4 vCPUs (AMD EPYC).", "phonopy, phonon density of states from given force constants (10 atoms): 4 s on 4 vCPUs (AMD EPYC).", "phonopy, phonon dispersion from given force constants (10 atoms): 2 s on 4 vCPUs (AMD EPYC).", "Together these used 8.6 vCPU-hours."]}}